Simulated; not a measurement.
{"formula": "C10H8N2S", "space_group": "P-1", "property": "band gap", "method": {"name": "HSE06, without phonons or spin–orbit coupling, but for the values that name the coupling", "program": "dft", "known_error": "In our tests on crystals of molecules or rare-gas atoms, HSE06's gap was 2 to 4.6 eV narrower than our G₀W₀'s and 3.8 narrower than one measured band gap, though 0.3 above one edge of absorption."}, "notes": ["HSE06's band edges were sought on its k-mesh, at points where the ground state's bands lie at or near their edges, and where its own levels pointed to a narrower gap. So a place that symmetry doesn't fix is usually taken from those bands, and is only rough.", "Coordinates of k are in the reciprocal axes of the conventional cell."], "values": {"band_gap_eV": 4.01, "gap_type": "indirect", "valence_top_at": "zone-boundary point k = (−0.5, 0.5, 0.5)", "conduction_bottom_at": "zone-boundary point k = (0, 0.5, 0)", "least_direct_gap_eV": 4.19, "least_direct_gap_at": "near k = (−0.38, 0.45, 0.27)", "band_gap_with_spin_orbit_eV": 4.01}, "structure": {"cell": {"a": 5.575, "b": 8.06, "c": 10.296, "alpha": 105.11, "beta": 105.92, "gamma": 97.87}, "sites": [["C", "2i", 0.0085, 0.4172, 0.2344], ["C", "2i", 0.0652, 0.7484, 0.5756], ["C", "2i", 0.1145, 0.9139, 0.1996], ["C", "2i", 0.1773, 0.8523, 0.0773], ["C", "2i", 0.2028, 0.4249, 0.3552], ["C", "2i", 0.2348, 0.6824, 0.7915], ["C", "2i", 0.2731, 0.765, 0.6937], ["C", "2i", 0.3862, 0.7734, 0.0852], ["C", "2i", 0.444, 0.8295, 0.3335], ["C", "2i", 0.4779, 0.2385, 0.7827], ["H", "2i", 0.0478, 0.0242, 0.8047], ["H", "2i", 0.0471, 0.4861, 0.1623], ["H", "2i", 0.0897, 0.8148, 0.4991], ["H", "2i", 0.0642, 0.8655, 0.9784], ["H", "2i", 0.3144, 0.2989, 0.7693], ["H", "2i", 0.3949, 0.5013, 0.3789], ["H", "2i", 0.4595, 0.842, 0.7091], ["H", "2i", 0.4505, 0.1781, 0.5634], ["N", "2i", 0.1694, 0.3436, 0.449], ["N", "2i", 0.2427, 0.9042, 0.3267], ["S", "2i", 0.4976, 0.699, 0.941]], "relaxed_in": "r²SCAN+rVV10", "starting_structure": "a measured one from the Crystallography Open Database"}, "ground_state": {"method": "r²SCAN+rVV10", "program": "dft", "energy_above_hull_meV_per_atom": 253, "band_gap_eV": 3.21, "magnetic_order": "none"}, "notes_on_the_results": {"notes": ["Spin–orbit coupling doesn't change the gap in r²SCAN on this structure, and so is taken not to change HSE06's."]}, "run_times": {"this_property": ["HSE06 single point with band energies (42 atoms, 18 k-points, bands at 7 k-points): 19 s on 16 vCPUs (AMD EPYC).", "r²SCAN single point, 2 runs (42 atoms): 7 s (24 k-points) and 13 s (96 k-points) on 16 vCPUs (AMD EPYC).", "r²SCAN single point with band energies, 3 runs (42 atoms, 24 k-points): from 9 s (bands at 30 k-points) to 13 s (bands at 114 k-points) on 16 vCPUs (AMD EPYC), summing to 34 s.", "r²SCAN+SOC single point with band energies (42 atoms, 24 k-points, with a search for the band edges over many further k-points): 18 s on 16 vCPUs (AMD EPYC).", "Together these used 24 vCPU-minutes.", "Of these, the runs added for a study of the band edges with spin–orbit coupling (methods run: r²SCAN, r²SCAN+SOC) used 19 vCPU-minutes.", "A calculation may also rest on runs that weren't added for it."]}}